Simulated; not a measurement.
{"subject": "A step of wet etching: the Si–H bond of Si(OSiH₃)(SiH₃)(OH)–H, attacked in water by H₂O₂, as an oxidant, with 3 further water molecules", "context": "The cluster is a free molecule that stands for one site of silicon with oxygen, with no lattice to hold it. The etchant is met in peroxide baths. Clusters and etchants are crossed systematically, so this needn't be a workable etch, and one step's rate isn't a film's etch rate.", "cluster_smiles": "O[Si:1]([SiH3])(O[SiH3])[H:2]", "etchant_smiles": "[OH:3][OH:4]", "numbered_atoms": "1 is the centre, 2 leaves it, and 3 or an atom like it attacks, and parts from 4. Protons on N, O, S and halogens are free to move, so the names are of the starting forms.", "total_charge": 0, "method": {"search": "A learned potential (OrbMol-v2), with a correction for the solvent that we fitted to DFT, searched at random for the complexes, intermediates and saddles, with protons passing directly or by way of the other molecules. It kept only paths on which the named etchant breaks the named bond, though a water may bind the centre too, and which leave the cluster's other bonds whole. So an attack by another of the molecules, on another bond or on a capping group may be faster. Most of that search ran on a quicker network that we taught to copy the potential, which then refined the lowest. All structures are closed shells, so no path by way of radicals, or of the solid's own electrons and holes, was searched.", "structures_and_vibrations": "B3LYP-D4 in PySCF, in a C-PCM continuum of water with SMD's radii (but at least 2 Å for metals), then converged the lowest candidates, followed each saddle downhill to both its ends by relaxations in short steps, and gave the vibrations, by differences of its forces. Its basis is def2-SVP on H to F, and def2-TZVP on heavier atoms without the main groups' f functions, with diffuse functions on N, chalcogens and halogens. Every structure, vibration and energy here is from DFT or beyond. ", "energies": "Final energies are single points by PySCF, in the def2-TZVPD basis with density fitting, in SMD's continuum of water at 25 °C, with SMD18's radii for Br and I and at least 2 Å for each metal. Elements past Kr have def2's scalar-relativistic core potentials, and there is no other relativity, no spin–orbit coupling and no counterpoise correction. The second continuum is C-PCM, with 1.2 times the van der Waals radii (1.32 Å for H, and at least 2.4 Å for metals) and no surface tensions. The values in a vacuum are on the same structures. There most ions with two or more negative charges don't bind their last electrons, which only the basis holds in. CCSD(T) is a composite estimate of its basis limit in a vacuum, with ωB97M-V's solvation energy added: Hartree–Fock in quadruple zeta, MP2's correlation extrapolated from triple and quadruple zeta (both by PySCF), and Psi4's DLPNO-CCSD(T) less its local MP2 in triple zeta, with its normal cut-offs, but for a tight one on pairs and looser ones on triples. The bases are jun-cc-pV(n+d)Z for H, B to F and Al to Cl, cc-pwCVnZ for the d block, and aug-cc-pwCVnZ less its highest diffuse shell for the heavier p block, with core potentials from Cu on. The d block's outer cores and the heavier p block's d shells are correlated, and other cores are frozen. On 14 small reactions of ours, the local approximation was 0.014 eV (0.6% of their mean size) from canonical CCSD(T) on average, and at most 0.04 eV (3%), and bound every complex a little too weakly.", "charges_and_bond_orders": "Charges, Wiberg's bond orders (both in intrinsic atomic orbitals) and frontier levels are ωB97M-V's in SMD. Atoms are numbered by their lines in that point's own structure, and angles are in degrees.", "free_energies": "A free energy adds to each method's energy the zero-point and thermal terms of a rigid rotor and harmonic oscillator, with Grimme's free-rotor entropy for soft modes, at 1 mol/L. Each state is the lowest arrangement that was found for it, with no symmetry number or entropy of conformers, so values are for one bond. Changes of conformer and of hydrogen bonds, the moves of protons away from an intermediate's centre or within the reactants' and products' complexes, and a metal's uptake of water are all taken to be fast.", "barriers_and_rates": "The barrier is the largest rise in free energy along the path, from the separate reactants, their complex, or any intermediate that is reached before that rise's top. B3LYP-D4, with estimated thermal terms, judges which minima off the path are so reached. But where such a minimum seemed deep enough to raise the barrier, and its way in lay within about 30 kJ/mol of that top, ωB97M-V at 25 °C settles it for all methods. Every method's barrier is along the path that is lowest by ωB97M-V, which needn't be its own lowest. Rates are Eyring's, with no tunnelling or recrossing. The continuum is that of pure water at 25 °C at every temperature, which is a rough stand-in for a hot or concentrated bath, and its own entropy is counted in the energy. Bringing molecules together costs a gas's entropy here, so a barrier from the separate reactants probably grows too fast with temperature, by roughly 15 kJ/mol in 100 K, and these rates give no reliable activation energy."}, "known_errors": "These calculations missed their check against measurements, in every method. On 31 measured rates of molecules in water, ωB97M-V's barriers are 13 kJ/mol (17%) off on average, which is over a hundredfold in rate. It orders 49 of 53 clearly different pairs of molecules' rates rightly, but its differences are about as far off as the measured ones are large. Against 19 etch rates of Si, Ge and their compounds, each taken as one site's barrier, it's 27 kJ/mol (30%) off, and orders only 16 of 21 clear pairs rightly, so it doesn't predict selectivities. Its 22 activation energies are 30 kJ/mol (51%) too low on average. No molecule tested an oxidation, fluoride's attack on Si, or any bond of Si or Ge but Si–O, and nothing tested HfO₂, ZrO₂, a low-k film or any III–V compound but AlN. For Si–Si and Si–H bonds, ωB97M-V's barriers are 4 kJ/mol (5%) off on average against five etch rates of silicon, in baths with no oxidant. In our oxidations by peroxides, ωB97M-V is on average 14 kJ/mol (about 12% of the barrier) above CCSD(T) at 100 highest saddles whose O–O is over 1.7 Å, by up to 49, but on average level with it at 292 shorter ones. So a barrier with a long O–O is probably too high, and its choice between two mechanisms with unlike O–O lengths is unreliable. The products' complex is the lowest oxidised form that was found, which may lie further steps beyond the last saddle. In our own tests, three new searches in place of the one, with an earlier and less thorough way of following them up, moved 102 barriers by 4 kJ/mol (6%) on average, 13 of them by over 10, and by at most 26. Converging and vibrating the structures again in a triple-zeta basis on every atom moved 21 smaller cases' barriers by 1.2 kJ/mol (1.4%) on average, and by at most 4. The forces leave out the grid's response. Adding it, on a finer grid, moved 34 structures' free energies by 0.3 kJ/mol on average (0.4% of a typical barrier), and by at most 3.", "separate_reactants": {"about": "The zero of every level is the cluster alone at 1 mol/L, and the etchant together with its waters at 1 mol/L, each in the continuum.", "cluster": {"centre": "Si2", "centre's_charge": 1.25, "centre's_neighbours": [{"atoms": "Si2–H7", "group": "H, which leaves", "length_ang": 1.478, "bond_order": 0.89, "charge": -0.18}, {"atoms": "Si2–O1", "group": "OH", "length_ang": 1.656, "bond_order": 0.76, "charge": -0.91, "hydrogen_bonds_accepted": 0, "angle_from_the_leaving_atom": 104}, {"atoms": "Si2–Si3", "group": "SiH₃", "length_ang": 2.353, "bond_order": 0.93, "charge": 0.3, "angle_from_the_leaving_atom": 114}, {"atoms": "Si2–O4", "group": "O(Si)", "length_ang": 1.643, "bond_order": 0.72, "charge": -1.02, "hydrogen_bonds_accepted": 0, "angle_from_the_leaving_atom": 107}], "highest_filled_eV": -9.76, "lowest_empty_eV": 0.851}, "etchant_with_its_waters": {"molecules": "H₂O₂ + 3 H₂O", "highest_filled_eV": -10.452}}, "mechanism": "oxidation in several steps", "lowest_path_found": [{"point": "the reactants' complex", "molecules": "Si₃H₈O₂ + H₂O₂ + 3 H₂O", "free_energy_at_25_C_kJ_per_mol": {"ωB97M-V": 26.7, "PBE0-D3(BJ)": 21.8, "r²SCAN-D4": 21.2, "LC-ωPBE-D3(BJ)": 26.9, "CCSD(T)": 30.9, "ωB97M-V in C-PCM": 26.8}, "energy_without_thermal_terms_by_ωB97M-V_kJ_per_mol": -33.7, "centre": "Si2", "centre's_charge": 1.19, "centre's_neighbours": [{"atoms": "Si2–H6", "group": "H, which leaves", "length_ang": 1.485, "bond_order": 0.88, "charge": -0.18}, {"atoms": "Si2–O1", "group": "OH", "length_ang": 1.649, "bond_order": 0.78, "charge": -0.89, "hydrogen_bonds_accepted": 1, "angle_from_the_leaving_atom": 109}, {"atoms": "Si2–Si3", "group": "SiH₃", "length_ang": 2.343, "bond_order": 0.96, "charge": 0.36, "angle_from_the_leaving_atom": 115}, {"atoms": "Si2–O4", "group": "O(Si)", "length_ang": 1.664, "bond_order": 0.69, "charge": -1.01, "hydrogen_bonds_accepted": 1, "angle_from_the_leaving_atom": 107}]}, {"point": "saddle 1", "what": "Between the two ends of its descents, Si2–O7 forms and H19 moves from O7 to O9.", "unstable_mode_per_cm": "486i", "that_mode_mostly_changes": ["O7–H19", "O9–H19"], "free_energy_at_25_C_kJ_per_mol": {"ωB97M-V": 58.6, "PBE0-D3(BJ)": 54.3, "r²SCAN-D4": 44.6, "LC-ωPBE-D3(BJ)": 60.2, "CCSD(T)": 68.8, "ωB97M-V in C-PCM": 61.0}, "energy_without_thermal_terms_by_ωB97M-V_kJ_per_mol": 8.4, "note": "By ωB97M-V, with the thermal terms, it lies under a neighbouring minimum, and so is no barrier from that side.", "centre": "Si2", "centre's_charge": 1.23, "centre's_neighbours": [{"atoms": "Si2–H6", "group": "H, which leaves", "length_ang": 1.484, "bond_order": 0.85, "charge": -0.22}, {"atoms": "Si2–O1", "group": "OH", "length_ang": 1.697, "bond_order": 0.68, "charge": -0.87, "hydrogen_bonds_accepted": 1, "angle_from_the_leaving_atom": 117}, {"atoms": "Si2–Si3", "group": "SiH₃", "length_ang": 2.359, "bond_order": 0.89, "charge": 0.29, "angle_from_the_leaving_atom": 123}, {"atoms": "Si2–O4", "group": "O(Si)", "length_ang": 1.742, "bond_order": 0.56, "charge": -1.04, "hydrogen_bonds_accepted": 0, "angle_from_the_leaving_atom": 96}, {"atoms": "Si2–O7", "group": "O(O)", "length_ang": 1.964, "bond_order": 0.37, "charge": -0.45, "hydrogen_bonds_accepted": 1, "angle_from_the_leaving_atom": 85}], "other_changing_bonds": [{"atoms": "O7–H19", "length_ang": 1.245, "bond_order": 0.38}, {"atoms": "O9–H19", "length_ang": 1.175, "bond_order": 0.46}]}, {"point": "intermediate 1", "what": "an adduct", "molecules": "Si₃H₉O₄⁻ + H₃O⁺ + 2 H₂O", "free_energy_at_25_C_kJ_per_mol": {"ωB97M-V": 62.4, "PBE0-D3(BJ)": 58.3, "r²SCAN-D4": 47.7, "LC-ωPBE-D3(BJ)": 65.2, "CCSD(T)": 72.1, "ωB97M-V in C-PCM": 68.1}, "energy_without_thermal_terms_by_ωB97M-V_kJ_per_mol": 4.6, "centre": "Si2", "centre's_charge": 1.22, "centre's_neighbours": [{"atoms": "Si2–H6", "group": "H, which leaves", "length_ang": 1.488, "bond_order": 0.84, "charge": -0.22}, {"atoms": "Si2–O1", "group": "OH", "length_ang": 1.708, "bond_order": 0.66, "charge": -0.87, "hydrogen_bonds_accepted": 1, "angle_from_the_leaving_atom": 115}, {"atoms": "Si2–Si3", "group": "SiH₃", "length_ang": 2.362, "bond_order": 0.88, "charge": 0.29, "angle_from_the_leaving_atom": 123}, {"atoms": "Si2–O4", "group": "O(Si)", "length_ang": 1.757, "bond_order": 0.54, "charge": -1.05, "hydrogen_bonds_accepted": 0, "angle_from_the_leaving_atom": 95}, {"atoms": "Si2–O7", "group": "O(O)", "length_ang": 1.889, "bond_order": 0.43, "charge": -0.5, "hydrogen_bonds_accepted": 1, "angle_from_the_leaving_atom": 88}], "imaginary_modes_counted_as_real_per_cm": ["9i"]}, {"point": "saddle 2", "what": "Between the two ends of its descents, H6–O7 forms, Si2–H6 breaks, O7–O8 breaks and H23 moves from O10 to O8.", "unstable_mode_per_cm": "650i", "that_mode_mostly_changes": ["H6–O7", "O7–O8"], "free_energy_at_25_C_kJ_per_mol": {"ωB97M-V": 119.0, "PBE0-D3(BJ)": 94.1, "r²SCAN-D4": 54.6, "LC-ωPBE-D3(BJ)": 136.7, "CCSD(T)": 112.9, "ωB97M-V in C-PCM": 122.4}, "energy_without_thermal_terms_by_ωB97M-V_kJ_per_mol": 58.8, "centre": "Si2", "centre's_charge": 1.31, "centre's_neighbours": [{"atoms": "Si2–H6", "group": "H, which leaves", "length_ang": 1.606, "bond_order": 0.54, "charge": -0.19}, {"atoms": "Si2–O1", "group": "OH", "length_ang": 1.693, "bond_order": 0.66, "charge": -0.88, "hydrogen_bonds_accepted": 1, "angle_from_the_leaving_atom": 96}, {"atoms": "Si2–Si3", "group": "SiH₃", "length_ang": 2.356, "bond_order": 0.88, "charge": 0.29, "angle_from_the_leaving_atom": 90}, {"atoms": "Si2–O4", "group": "O(Si)", "length_ang": 1.709, "bond_order": 0.57, "charge": -1.02, "hydrogen_bonds_accepted": 1, "angle_from_the_leaving_atom": 159}, {"atoms": "Si2–O7", "group": "O(O)", "length_ang": 1.709, "bond_order": 0.65, "charge": -0.55, "hydrogen_bonds_accepted": 1, "angle_from_the_leaving_atom": 64}], "other_changing_bonds": [{"atoms": "H6–O7", "length_ang": 1.766, "bond_order": 0.19}, {"atoms": "O7–O8", "length_ang": 1.69, "bond_order": 0.73}, {"atoms": "O8–H23", "length_ang": 1.441, "bond_order": 0.24}, {"atoms": "O10–H23", "length_ang": 1.065, "bond_order": 0.59}]}, {"point": "the products' complex", "molecules": "Si₃H₈O₃ + 4 H₂O", "free_energy_at_25_C_kJ_per_mol": {"ωB97M-V": -435.2, "PBE0-D3(BJ)": -433.3, "r²SCAN-D4": -438.3, "LC-ωPBE-D3(BJ)": -434.6, "CCSD(T)": -441.5, "ωB97M-V in C-PCM": -437.2}, "energy_without_thermal_terms_by_ωB97M-V_kJ_per_mol": -498.6, "centre": "Si2", "centre's_charge": 1.53, "centre's_neighbours": [{"atoms": "Si2–H6", "group": "H(O), which leaves", "length_ang": 2.292, "bond_order": 0, "charge": 0.39}, {"atoms": "Si2–O1", "group": "OH", "length_ang": 1.651, "bond_order": 0.73, "charge": -0.91, "hydrogen_bonds_accepted": 1}, {"atoms": "Si2–Si3", "group": "SiH₃", "length_ang": 2.337, "bond_order": 0.91, "charge": 0.32}, {"atoms": "Si2–O4", "group": "O(Si)", "length_ang": 1.639, "bond_order": 0.71, "charge": -1.02, "hydrogen_bonds_accepted": 0}, {"atoms": "Si2–O7", "group": "OH", "length_ang": 1.638, "bond_order": 0.79, "charge": -0.93, "hydrogen_bonds_accepted": 0}]}], "barrier": {"at_25_C_kJ_per_mol": {"ωB97M-V": 119.0, "PBE0-D3(BJ)": 94.1, "r²SCAN-D4": 54.6, "LC-ωPBE-D3(BJ)": 136.7, "CCSD(T)": 112.9, "ωB97M-V in C-PCM": 122.4}, "range_over_the_methods_kJ_per_mol": 82.1, "that_range_as_percent_of_ωB97M-V's_barrier": 69, "by_ωB97M-V_it_runs": "from the separate reactants to saddle 2", "its_parts_by_ωB97M-V_kJ_per_mol": {"energy_in_a_vacuum": 4.7, "the_continuum": 54.0, "zero_point_energy": 1.2, "thermal_enthalpy": -5.1, "minus_T_times_entropy": 64.1}, "the_same_rise_by_the_structures'_B3LYP-D4_kJ_per_mol": 99.6}, "rates": [{"celsius": 25, "barrier_by_ωB97M-V_kJ_per_mol": 119.0, "log10_of_the_rate_per_second_with_1_mol_per_L_of_etchant": {"ωB97M-V": -8.1, "PBE0-D3(BJ)": -3.7, "r²SCAN-D4": 3.2, "LC-ωPBE-D3(BJ)": -11.2, "CCSD(T)": -7.0, "ωB97M-V in C-PCM": -8.6}, "log10_of_the_dilute_rate_constant_from_the_separate_reactants_by_ωB97M-V_L_per_mol_s": -8.1}, {"celsius": 80, "barrier_by_ωB97M-V_kJ_per_mol": 131.0, "log10_of_the_rate_per_second_with_1_mol_per_L_of_etchant": {"ωB97M-V": -6.5, "PBE0-D3(BJ)": -2.8, "r²SCAN-D4": 3.0, "LC-ωPBE-D3(BJ)": -9.1, "CCSD(T)": -5.6, "ωB97M-V in C-PCM": -7.0}}], "another_path": {"mechanism": "oxidation in several steps", "points": ["the reactants' complex", {"point": "saddle 3", "what": "Between the two ends of its descents, Si2–O7 forms, H21 moves from O9 to O1, H22 moves from O10 to O9 and H24 moves from O7 to O10.", "unstable_mode_per_cm": "613i", "that_mode_mostly_changes": ["O10–H22", "O9–H22"], "free_energy_at_25_C_kJ_per_mol": {"ωB97M-V": 71.2, "PBE0-D3(BJ)": 66.0, "r²SCAN-D4": 51.0, "LC-ωPBE-D3(BJ)": 73.5, "CCSD(T)": 83.7, "ωB97M-V in C-PCM": 76.8}, "energy_without_thermal_terms_by_ωB97M-V_kJ_per_mol": 23.5, "centre": "Si2", "centre's_charge": 1.24, "centre's_neighbours": [{"atoms": "Si2–H6", "group": "H, which leaves", "length_ang": 1.492, "bond_order": 0.83, "charge": -0.23}, {"atoms": "Si2–O1", "group": "OH", "length_ang": 1.701, "bond_order": 0.66, "charge": -0.86, "hydrogen_bonds_accepted": 1, "angle_from_the_leaving_atom": 115}, {"atoms": "Si2–Si3", "group": "SiH₃", "length_ang": 2.367, "bond_order": 0.87, "charge": 0.28, "angle_from_the_leaving_atom": 126}, {"atoms": "Si2–O4", "group": "O(Si)", "length_ang": 1.762, "bond_order": 0.54, "charge": -1.05, "hydrogen_bonds_accepted": 0, "angle_from_the_leaving_atom": 94}, {"atoms": "Si2–O7", "group": "O(O)", "length_ang": 1.867, "bond_order": 0.45, "charge": -0.52, "hydrogen_bonds_accepted": 1, "angle_from_the_leaving_atom": 88}], "other_changing_bonds": [{"atoms": "O1–H21", "length_ang": 1.537, "bond_order": 0.18}, {"atoms": "O7–H24", "length_ang": 1.536, "bond_order": 0.18}, {"atoms": "O9–H21", "length_ang": 1.027, "bond_order": 0.65}, {"atoms": "O9–H22", "length_ang": 1.209, "bond_order": 0.42}, {"atoms": "O10–H22", "length_ang": 1.209, "bond_order": 0.42}, {"atoms": "O10–H24", "length_ang": 1.029, "bond_order": 0.65}]}, {"point": "intermediate 2", "what": "an adduct", "molecules": "Si₃H₁₀O₄ + 3 H₂O", "free_energy_at_25_C_kJ_per_mol": {"ωB97M-V": 46.2, "PBE0-D3(BJ)": 49.7, "r²SCAN-D4": 43.0, "LC-ωPBE-D3(BJ)": 50.5, "CCSD(T)": 54.6, "ωB97M-V in C-PCM": 47.8}, "energy_without_thermal_terms_by_ωB97M-V_kJ_per_mol": -8.9, "centre": "Si2", "centre's_charge": 1.17, "centre's_neighbours": [{"atoms": "Si2–H6", "group": "H, which leaves", "length_ang": 1.475, "bond_order": 0.88, "charge": -0.18}, {"atoms": "Si2–O1", "group": "OH₂", "length_ang": 2.083, "bond_order": 0.3, "charge": -0.73, "hydrogen_bonds_accepted": 0, "angle_from_the_leaving_atom": 83}, {"atoms": "Si2–Si3", "group": "SiH₃", "length_ang": 2.354, "bond_order": 0.91, "charge": 0.33, "angle_from_the_leaving_atom": 127}, {"atoms": "Si2–O4", "group": "O(Si)", "length_ang": 1.68, "bond_order": 0.67, "charge": -1.0, "hydrogen_bonds_accepted": 1, "angle_from_the_leaving_atom": 112}, {"atoms": "Si2–O8", "group": "O(O)", "length_ang": 1.757, "bond_order": 0.58, "charge": -0.57, "hydrogen_bonds_accepted": 0, "angle_from_the_leaving_atom": 98}]}, {"point": "saddle 4", "what": "Between the two ends of its descents, H6–O7 forms, Si2–H6 breaks, O7–O8 breaks, H12 moves from O1 to O11 and H26 moves from O11 to O8.", "unstable_mode_per_cm": "641i", "that_mode_mostly_changes": ["H6–O7", "O7–O8"], "free_energy_at_25_C_kJ_per_mol": {"ωB97M-V": 129.0, "PBE0-D3(BJ)": 105.3, "r²SCAN-D4": 66.3, "LC-ωPBE-D3(BJ)": 148.1, "CCSD(T)": 123.8, "ωB97M-V in C-PCM": 127.3}, "energy_without_thermal_terms_by_ωB97M-V_kJ_per_mol": 71.1, "centre": "Si2", "centre's_charge": 1.3, "centre's_neighbours": [{"atoms": "Si2–H6", "group": "H, which leaves", "length_ang": 1.598, "bond_order": 0.53, "charge": -0.16}, {"atoms": "Si2–O1", "group": "OH₂", "length_ang": 1.813, "bond_order": 0.46, "charge": -0.72, "hydrogen_bonds_accepted": 0, "angle_from_the_leaving_atom": 162}, {"atoms": "Si2–Si3", "group": "SiH₃", "length_ang": 2.349, "bond_order": 0.9, "charge": 0.32, "angle_from_the_leaving_atom": 93}, {"atoms": "Si2–O4", "group": "O(Si)", "length_ang": 1.655, "bond_order": 0.69, "charge": -1.02, "hydrogen_bonds_accepted": 0, "angle_from_the_leaving_atom": 98}, {"atoms": "Si2–O7", "group": "O(O)", "length_ang": 1.69, "bond_order": 0.7, "charge": -0.57, "hydrogen_bonds_accepted": 0, "angle_from_the_leaving_atom": 63}], "other_changing_bonds": [{"atoms": "H6–O7", "length_ang": 1.726, "bond_order": 0.21}, {"atoms": "O7–O8", "length_ang": 1.711, "bond_order": 0.69}]}, "the products' complex"], "barrier_at_25_C_kJ_per_mol": {"ωB97M-V": 129.0, "PBE0-D3(BJ)": 105.3, "r²SCAN-D4": 66.3, "LC-ωPBE-D3(BJ)": 148.1, "CCSD(T)": 123.8, "ωB97M-V in C-PCM": 127.3}}, "net_reaction": {"about": "That bond's reaction with the neutral reagent, between separate molecules in the continuum with no explicit water, each at 1 mol/L but for water, which is pure. The path's own products may differ from these, as by taking up water. Against eight measured equilibria, ωB97M-V's net reactions are 28 kJ/mol (109%) too favourable for the four in which HF replaces a borate's OH, and 6 (47%) off on average for the rest.", "smiles": "OO + O[SiH]([SiH3])O[SiH3] >> O + O[Si](O)([SiH3])O[SiH3]", "free_energy_at_25_C_kJ_per_mol": {"ωB97M-V": -449.7, "PBE0-D3(BJ)": -442.2, "r²SCAN-D4": -446.5, "LC-ωPBE-D3(BJ)": -449.3, "CCSD(T)": -461.2, "ωB97M-V in C-PCM": -447.9}, "energy_without_thermal_terms_by_ωB97M-V_kJ_per_mol": -465.9}, "other_saddles_or_held_points": {"about": "These are the structures' own B3LYP-D4 energies, with no thermal terms, above the reactants' complex. None is on the paths above.", "list": [{"between": ["the reactants' complex", "the products' complex"], "is_a_saddle": true, "energy_kJ_per_mol": 109.6, "changing_bonds_ang": ["Si–H 1.60", "Si–O 2.61", "H–O 1.39", "O–O 1.82"]}]}, "starts_in_the_search": 8174, "series": ["Si(SiH₃)(OH)R–H, in which what changes is the group R on the centre", "Si(OSiH₃)(SiH₃)(OH)–H with each etchant"], "structures_ang": {"the separate cluster": ["O -1.213 -0.169 -2.061", "Si 0.010 -0.649 -1.052", "Si -0.849 -1.647 0.899", "O 0.959 0.625 -0.632", "Si 1.264 1.883 0.386", "H -1.956 0.335 -1.693", "H 0.828 -1.554 -1.887", "H -1.585 -2.894 0.562", "H -1.786 -0.712 1.577", "H 0.251 -1.982 1.843", "H 0.711 3.131 -0.191", "H 2.731 2.011 0.545", "H 0.635 1.622 1.704"], "the reactants' complex": ["O -1.511 0.255 -0.654", "Si -0.930 -1.287 -0.588", "Si -0.334 -1.917 -2.765", "O 0.430 -1.345 0.368", "Si 0.809 -1.696 1.949", "H -1.943 -2.166 0.051", "O 1.107 2.331 -0.454", "O 0.121 2.258 -1.501", "O -2.437 1.210 1.611", "O 0.081 2.048 2.100", "O 2.565 0.128 -0.844", "H -1.947 0.627 0.175", "H 0.193 -3.306 -2.762", "H -1.520 -1.853 -3.659", "H 0.717 -1.005 -3.287", "H 1.971 -0.861 2.324", "H 1.160 -3.131 2.060", "H -0.354 -1.394 2.816", "H 0.443 2.175 1.190", "H -0.496 1.545 -1.185", "H -3.043 1.960 1.520", "H 1.917 -0.506 -0.473", "H -1.565 1.602 1.884", "H 0.217 2.896 2.548", "H 1.704 1.550 -0.645", "H 2.646 -0.118 -1.779"], "saddle 1": ["O -0.994 -1.548 0.446", "Si -1.210 -0.105 -0.421", "Si -0.067 1.835 0.285", "O -2.636 0.365 0.463", "Si -4.102 1.019 0.181", "H -1.869 -0.219 -1.746", "O 0.435 -0.550 -1.398", "O 0.296 -1.729 -2.232", "O 2.511 -1.072 -0.274", "O 1.298 -2.063 1.831", "O 4.031 1.034 0.307", "H -1.735 -1.711 1.050", "H -0.026 1.866 1.776", "H 1.326 2.038 -0.198", "H -0.852 3.026 -0.148", "H -4.043 2.505 0.209", "H -5.051 0.572 1.233", "H -4.633 0.606 -1.147", "H 1.515 -0.769 -0.818", "H 0.381 -1.351 -3.125", "H 0.425 -1.939 1.377", "H 3.067 -0.267 -0.061", "H 4.807 1.101 -0.272", "H 2.198 -1.474 0.593", "H 3.530 1.850 0.145", "H 1.395 -3.020 1.946"], "intermediate 1": ["O -0.760 -1.685 0.134", "Si -1.237 -0.128 -0.380", "Si -0.214 1.812 0.498", "O -2.498 -0.011 0.838", "Si -4.048 0.488 0.891", "H -2.165 -0.104 -1.544", "O 0.205 -0.200 -1.598", "O 0.097 -1.324 -2.521", "O 2.560 -0.574 -0.838", "O 1.763 -2.118 1.044", "O 3.813 1.523 0.069", "H -1.394 -2.074 0.756", "H 0.185 1.563 1.914", "H 0.989 2.346 -0.201", "H -1.216 2.916 0.526", "H -4.838 -0.056 -0.248", "H -4.151 1.972 0.842", "H -4.666 0.022 2.159", "H 1.590 -0.325 -1.171", "H 0.013 -2.083 -1.910", "H 1.997 -3.052 0.933", "H 3.033 0.254 -0.492", "H 3.209 2.283 0.104", "H 2.383 -1.209 -0.053", "H 4.537 1.805 -0.514", "H 0.814 -2.042 0.761"], "saddle 2": ["O 1.266 0.999 -0.236", "Si 0.669 -0.493 -0.770", "Si 1.427 -1.183 -2.891", "O -0.883 0.086 -1.192", "Si -1.540 1.377 -1.966", "H 1.799 -1.395 -0.070", "O 0.116 -1.571 0.436", "O -1.539 -1.543 0.772", "O -0.306 2.155 1.711", "O -1.217 -0.029 2.732", "O 0.964 -1.401 3.115", "H 2.173 0.987 0.104", "H 0.791 -0.506 -4.059", "H 1.175 -2.646 -3.043", "H 2.900 -0.988 -3.008", "H -0.627 1.881 -3.022", "H -2.820 0.954 -2.583", "H -1.808 2.477 -1.004", "H -0.371 -0.462 3.079", "H -1.795 -0.975 0.010", "H 0.274 1.821 0.983", "H -0.915 0.872 2.342", "H -1.451 -0.648 1.898", "H -0.978 2.702 1.274", "H 1.788 -0.905 3.242", "H 0.907 -1.566 2.148"], "the products' complex": ["O -0.700 0.264 1.344", "Si -0.814 -1.092 0.410", "Si -2.143 -2.741 1.399", "O -1.545 -0.610 -0.976", "Si -1.431 -0.210 -2.568", "H 1.449 -1.104 0.050", "O 0.671 -1.719 0.122", "O 2.650 0.110 0.065", "O -0.643 2.654 -0.050", "O 1.597 2.039 -1.488", "O 1.638 0.688 2.559", "H 0.122 0.389 1.898", "H -3.522 -2.231 1.616", "H -1.580 -3.147 2.715", "H -2.221 -3.946 0.530", "H -2.411 -1.020 -3.330", "H -1.747 1.228 -2.735", "H -0.063 -0.481 -3.070", "H 2.136 2.842 -1.555", "H 3.554 -0.109 -0.206", "H -0.760 1.817 0.458", "H 0.779 2.315 -1.000", "H 2.342 0.842 -0.537", "H -1.428 2.718 -0.614", "H 1.899 0.019 3.210", "H 2.170 0.487 1.753"], "saddle 3": ["O 0.454 0.500 -0.815", "Si 0.096 -0.847 0.161", "Si -1.219 -0.550 2.107", "O -1.377 -1.253 -0.716", "Si -1.856 -2.479 -1.675", "H 0.804 -2.102 -0.227", "O 1.536 -0.450 1.281", "O 2.834 -0.557 0.614", "O 1.221 2.773 0.081", "O 1.852 1.896 2.233", "O -1.061 0.895 -3.079", "H -0.135 0.611 -1.600", "H -0.558 -0.005 3.329", "H -2.365 0.358 1.809", "H -1.817 -1.859 2.504", "H -2.205 -3.692 -0.884", "H -3.063 -2.065 -2.436", "H -0.799 -2.870 -2.649", "H 2.002 3.079 -0.409", "H 3.195 -1.368 1.014", "H 0.927 1.884 -0.344", "H 1.555 2.430 1.191", "H 1.192 2.115 2.912", "H 1.703 0.911 1.973", "H -2.014 0.883 -2.893", "H -0.903 1.763 -3.483"], "intermediate 2": ["O 0.629 0.787 -1.346", "Si 0.236 0.981 0.690", "Si -1.237 2.673 -0.024", "O -0.300 -0.612 0.669", "Si -1.687 -1.331 1.215", "H 1.705 1.075 0.779", "O 0.666 0.555 3.283", "O -0.130 1.369 2.364", "O -1.393 -0.471 -2.622", "O 1.773 -2.412 0.065", "O 2.864 -0.643 -1.700", "H -2.220 -0.107 -2.265", "H -2.093 2.170 -1.132", "H -0.448 3.821 -0.548", "H -2.130 3.185 1.049", "H -1.554 -1.711 2.641", "H -1.908 -2.546 0.399", "H -2.831 -0.400 1.056", "H 1.263 1.220 3.669", "H 2.935 -1.049 -2.578", "H 1.474 0.286 -1.537", "H -1.425 -1.414 -2.397", "H 1.042 -1.809 0.324", "H 2.278 -2.556 0.880", "H -0.091 0.312 -1.842", "H 2.584 -1.373 -1.093"], "saddle 4": ["O -0.331 -1.232 0.020", "Si 1.020 -0.137 -0.492", "Si 2.538 -1.847 -1.032", "O 0.115 0.457 -1.745", "Si -0.213 1.896 -2.473", "H 2.152 0.990 -0.483", "O 1.163 0.786 0.916", "O 0.132 0.464 2.244", "O -1.986 1.873 1.297", "O -2.702 -0.321 -0.070", "O 0.107 -2.212 2.381", "H -0.223 -1.745 0.887", "H 3.405 -1.389 -2.153", "H 3.423 -2.105 0.139", "H 1.912 -3.138 -1.428", "H -0.677 2.885 -1.467", "H 0.995 2.426 -3.153", "H -1.282 1.662 -3.471", "H -1.305 -0.881 -0.043", "H 0.643 0.981 2.889", "H -1.191 1.422 1.686", "H -1.626 2.548 0.701", "H -2.555 0.561 0.371", "H -2.980 -0.122 -0.978", "H -0.667 -2.574 2.839", "H 0.135 -1.250 2.619"]}, "run_times": ["search by a learned potential (OrbMol-v2) plus a model of solvation (26 atoms): 634 s on 32 vCPUs (AMD EPYC).", "convergence of saddles, with the descents to their ends, by B3LYP-D4 in C-PCM water, in PySCF, 5 runs (26 atoms): 456 to 817 s each on 8 vCPUs (AMD EPYC).", "relaxation of the lowest candidates by B3LYP-D4 in C-PCM water, in PySCF, 4 runs (26 atoms): 370 to 595 s each on 8 vCPUs (AMD EPYC, Intel Xeon).", "vibrations by B3LYP-D4 in C-PCM water, in PySCF, 9 runs (14 to 26 atoms): 86 to 841 s each on 16 vCPUs (AMD EPYC, Intel Xeon).", "def2-TZVPD single points in PySCF, in four functionals in SMD water, and in ωB97M-V also in C-PCM and a vacuum, 14 runs (3 to 26 atoms): 18 to 930 s each on 4 vCPUs (AMD EPYC, Intel Xeon).", "search by a learned potential (OrbMol-v2) plus a model of solvation, 3 runs (13 to 14 atoms): 121 to 126 s each on 16 vCPUs (AMD EPYC).", "relaxation of the lowest candidates by B3LYP-D4 in C-PCM water, in PySCF, 5 runs (3 to 14 atoms): 17 to 145 s each on 4 vCPUs (AMD EPYC).", "vibrations by B3LYP-D4 in C-PCM water, in PySCF, 4 runs (3 to 13 atoms): 7 to 256 s each on 4 vCPUs (AMD EPYC, Intel Xeon).", "search by a learned potential (OrbMol-v2) plus a model of solvation, 2 runs (3 to 4 atoms): 10 to 60 s each on 4 vCPUs (AMD EPYC)."]}